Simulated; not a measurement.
{"formula": "ScTe", "space_group": "P6_3/mmc", "property": "lattice thermal conductivity", "of": {"temperature_K": 600}, "method": {"name": "the phonons' Boltzmann equation with three-phonon, four-phonon and isotope scattering but none by electrons, and wave-like tunnelling between branches, on forces from r²SCAN", "program": "The DFT code, phono3py 4.13 and FourPhonon 1.3, with our own scripts for the force constants", "known_error": "In our test on six metals, against the lattice's part in published calculations that have the electrons' scattering, three came within 15% and three were about 2 to 4 times too high, and four carbides and nitrides that we checked for their high values were 4 to 9 times too high."}, "notes": ["The conductivity is a mean over directions, for the perfect lattice as it is at 0 K, whether or not that survives to this temperature.", "The force constants were fitted to the forces in 78 randomly displaced supercells, without the long-range forces of Born charges, which need a gap.", "In r²SCAN the crystal has no gap, or one of under 0.1 eV. Heat that electrons carry, which is most of a good metal's, is left out, and so is their scattering of phonons. In our test, InAs, InSb and black phosphorus, whose calculated gaps are under 0.1 eV, came within 13% of their measured conductivities. Cu, TiC and θ-TaN came within 15% of the lattice's part in published calculations that have that scattering, but W was 4 times as high. Al was about 2 to 3.5 times as high as published even without it. TiN, HfN, TaC and NbC, which were checked for their high values, were 4 to 9 times as high as published lattice parts.", "The strongest bonds set the cubic forces' share, which says little of a loosely held atom.", "The carriers' medians are weighted by the heat that each mode carries, and that of the free path needn't be the product of the other two. These medians follow whichever modes still carry the heat, so more scattering can raise them.", "Branches are counted from the lowest at each wavevector.", "The phonons' mesh has 1,445 wavevectors, and a listed mode's share of the heat is that of all its equivalent wavevectors together. The modes nearest Γ also stand for the longer waves that the mesh misses, so their shares, and those of the lowest frequencies, depend on the mesh.", "Tunnelling between branches is in the conductivity, and is left out of the shares of the heat and of the medians.", "The grains' walls are taken to scatter every phonon. The values by axis within one grain have the bulk crystal's tunnelling.", "An element's sites are numbered in the order in which the structure lists them.", "The heat capacity and the diffusivity too are the vibrations' alone.", "The supercells' electrons are smeared by 0.2 eV, which weakens any anomaly that comes from the Fermi surface.", "Wavevectors q are in the reciprocal axes of the conventional cell.", "The values leave out spin–orbit coupling.", "The remaining notes are on the crystal's structure and ground state.", "A real form can lie above another if it is made at high pressure or temperature. DFT can also misrank two forms, as r²SCAN puts rutile above anatase, and hcp Co above bcc."], "caution": "Some of these results are doubtful; see the notes after them.", "structure": {"cell": {"a": 4.132, "c": 13.735}, "sites": [["Sc", "4f", "1/3", "2/3", 0.6192], ["Te", "2a", 0, 0, 0], ["Te", "2c", "1/3", "2/3", 0.25]], "relaxed_in": "r²SCAN", "starting_structure": "a measured one from the Crystallography Open Database"}, "values": {"conductivity_W_per_m_K": 2.5, "conductivity_by_axis_W_per_m_K": {"a": 2.1, "b": 2.1, "c": 3.2}, "isotopically_pure_conductivity_W_per_m_K": 2.5, "conductivity_in_100_nm_grains_W_per_m_K": 1.9, "conductivity_by_axis_within_one_100_nm_grain_W_per_m_K": {"a": 1.6, "b": 1.6, "c": 2.6}, "frequency_below_which_heat_is_carried_in_100_nm_grains_cm-1": {"50%": 64, "90%": 108}, "percent_of_heat_by_the_lowest_three_branches_in_100_nm_grains": 48, "lattice_thermal_diffusivity_mm2_per_s": 1.5, "isochoric_heat_capacity_MJ_per_m3_K": 1.61, "heat_carriers": {"median_free_path_nm": 12, "median_speed_km_per_s": 2.2, "median_lifetime_ps": 4.5, "percent_of_heat_capacity_that_carries_half_the_heat": 2.1}, "frequency_below_which_heat_is_carried_cm-1": {"50%": 52, "90%": 102}, "percent_of_heat_by_frequency_cm-1": {"0 to 20": 11, "20 to 40": 27, "40 to 60": 20, "60 to 80": 18, "80 to 100": 13, "100 to 120": 6, "over 120": 5}, "percent_of_heat_by_branch": {"1": 24, "2": 11, "3": 23, "4": 8, "5": 9, "6": 9, "7 to 24": 17}, "modes_that_carry_the_most_heat": [{"branch": 3, "at": "q = (1/17, 0, 0)", "equivalent_wavevectors": 6, "frequency_cm-1": 22, "speed_km_per_s": 4.1, "lifetime_ps": 48, "percent_of_heat": 5.9}, {"branch": 1, "at": "q = (1/17, 0, 1/5)", "equivalent_wavevectors": 12, "frequency_cm-1": 15, "speed_km_per_s": 2.1, "lifetime_ps": 95, "percent_of_heat": 5.1}, {"branch": 3, "at": "q = (0, 0, 1/5)", "equivalent_wavevectors": 2, "frequency_cm-1": 21, "speed_km_per_s": 4.2, "lifetime_ps": 120, "percent_of_heat": 4.8}, {"branch": 1, "at": "q = (1/17, 0, 0)", "equivalent_wavevectors": 6, "frequency_cm-1": 12, "speed_km_per_s": 2.2, "lifetime_ps": 93, "percent_of_heat": 3.3}, {"branch": 3, "at": "q = (1/17, 0, 1/5)", "equivalent_wavevectors": 12, "frequency_cm-1": 35, "speed_km_per_s": 4.8, "lifetime_ps": 5.1, "percent_of_heat": 1.4}, {"branch": 1, "at": "q = (1/17, 1/17, 1/5)", "equivalent_wavevectors": 12, "frequency_cm-1": 25, "speed_km_per_s": 2.9, "lifetime_ps": 14, "percent_of_heat": 1.2}, {"branch": 3, "at": "q = (1/17, 1/17, 0)", "equivalent_wavevectors": 6, "frequency_cm-1": 38, "speed_km_per_s": 3.8, "lifetime_ps": 15, "percent_of_heat": 1.2}, {"branch": 1, "at": "q = (1/17, 0, 2/5)", "equivalent_wavevectors": 12, "frequency_cm-1": 26, "speed_km_per_s": 3.0, "lifetime_ps": 14, "percent_of_heat": 1.1}], "heat_capacity_weighted_anharmonic_linewidth_percent_of_frequency": 5.4, "cubic_forces_at_classical_thermal_displacements_percent_of_harmonic": 29, "four_phonon_percent_of_heat_carrying_phonons_scattering": 13, "tunnelling_percent_of_conductivity": 13}, "ground_state": {"method": "r²SCAN", "program": "dft", "energy_above_hull_meV_per_atom": 19, "magnetic_order": "none"}, "notes_on_the_results": {"notes": ["The conductivity would be 14% higher without four-phonon scattering, and 1% higher in the relaxation-time approximation.", "Our own correction for the longest sound waves, which phono3py's mesh samples poorly, gives 8% of the conductivity.", "Tunnelling isn't calculated again for the mean values without four-phonon scattering, with one isotope of each element and in grains, but is held at 0.32 W/(m K).", "By the fitted force constants, the lowest optical mode at Γ is 75 cm⁻¹, moving the atoms mostly perpendicular to c, with 74% of its kinetic energy on Te (74% on Te1) and 26% on Sc; and the lowest mode of the waves that double the cell, at M, is 32 cm⁻¹, with 61% of its kinetic energy on Te (47% on Te1 and 13% on Te2) and 39% on Sc. Under 40 cm⁻¹ the fit can be off by tens of cm⁻¹, and can hide a weak instability.", "At 600 K its phonons are strongly damped. Heat then also shifts their frequencies, which is left out, and can change the value by a third or more.", "A separate calculation of its harmonic spectrum, by frozen waves, found no imaginary mode at its own wavevectors.", "The remaining notes are on the crystal's structure and ground state.", "The crystal lies 19 meV per atom above another structure of this formula, one from the Materials Project in space group P6_3/mmc too but with its atoms arranged differently."]}, "run_times": {"this_property": ["Drawing of randomly displaced supercells: 1 s on 4 vCPUs (AMD EPYC).", "r²SCAN single point, 82 runs: from 14 s (24 atoms, 36 k-points) to 67 s (40 atoms, 54 k-points) on 16 vCPUs (AMD EPYC), summing to 35 min.", "phono3py and FourPhonon, phonon Boltzmann transport with three-phonon scattering and randomly sampled four-phonon processes, after a fit of force constants to given forces (8 atoms, 1,445 three-phonon q-points): 2.8 min on 16 vCPUs (Intel Xeon).", "Together these used 10 vCPU-hours."]}}